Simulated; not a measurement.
{"formula": "Ca3Zn2In3", "space_group": "Cmcm", "property": "Bader charges", "method": {"name": "r²SCAN, with Bader's analysis of the density", "program": "our DFT code", "known_error": "In our tests on over 100 crystals, our DFT code's and VASP's mean charges of an element differed by 0.01 e in the median, and by about 0.3 e at most, in perchlorates, where our DFT code's match a calculation with all the electrons."}, "notes": ["Sites are numbered by element in the order of the structure's list, and are given only where an element's atoms differ by 0.05 e or more.", "A Bader charge is not an oxidation state: in a salt it's usually smaller, and in an alloy it also counts how the atoms share the space.", "Our own script averages the atoms' charges, and gives any maximum of the density on a bond between two like atoms of a non-metal or metalloid to those atoms.", "Electrons between the atoms, as in an electride, count as an atom's unless the density has a maximum there."], "values": {"mean_charges_e": {"Ca": 1.36, "Zn": -0.65, "In": -0.92}, "charges_of_unlike_sites_e": {"In1": -1.38, "In2": -0.69}, "mean_basin_volumes_Å3": {"Ca": 15.9, "Zn": 25.1, "In": 35.6}}, "structure": {"cell": {"a": 4.617, "b": 11.255, "c": 15.73}, "sites": [["Ca", "4c", 0, 0.1364, 0.25], ["Ca", "8f", 0, 0.4148, 0.1085], ["Zn", "8f", 0, 0.2914, 0.6041], ["In", "4c", 0, 0.8458, 0.25], ["In", "8f", 0, 0.1233, 0.0386]], "relaxed_in": "r²SCAN", "starting_structure": "a calculated one from the Alexandria database"}, "ground_state": {"method": "r²SCAN", "program": "our DFT code", "energy_above_hull_meV_per_atom": 27, "magnetic_order": "none"}, "run_times": {"this_property": ["Our DFT code, r²SCAN single point with Bader charges (16 atoms, 288 k-points): 27 s on 16 vCPUs (AMD EPYC)."]}}